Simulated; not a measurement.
{"formula": "Rh5In6", "space_group": "Immm", "property": "orbital make-up of the electronic states", "method": {"name": "r²SCAN, with Löwdin's projections of the states", "program": "our DFT code", "known_error": "In our tests on 61 crystals, our DFT code and VASP agreed within 0.05 eV on a centre and 1 point on a share nine times in ten, but another choice of orbitals often changes a share by 10 to 60% of itself, and typically moves a centre by 0.1 eV, or by 0.3 for an early metal's d and 0.7 for a metal's p."}, "notes": ["Our DFT code projects the states on free atoms' orbitals, made orthogonal by Löwdin's method, and our own script averages over energy, so counts and shares are approximate.", "A shell's centre is the mean energy of the middle 80% of its filled states, over all its element's atoms, and its marks are the means around their 10% and 90% points. Its count includes its share of the bonds, so a formally empty shell has one too.", "Energies are from the Fermi level, and states are counted down to −12 eV, or −17 for In 5s and In 5p. A shell may have gaps between its marks, so its centre is a mean and needn't be a level. Weight in a distant band can pull a mark far out, and the centre too.", "Densities of states are of both spins, and are converged to about 5%, except beside narrow peaks and in dips. Those at the Fermi level are averaged over about 0.1 eV, so beside a steep edge they take in its tail.", "The rest of the states lies in shells that aren't named, such as most elements' outer s, or in no orbital, as between the atoms. Most metals' empty p shells aren't projected on, so their neighbours' counts and shares take in part of that weight.", "These states are calculated without spin–orbit coupling, which would split In 5p."], "structure": {"cell": {"a": 4.544, "b": 6.259, "c": 13.631}, "sites": [["Rh", "2a", 0, 0, 0], ["Rh", "4i", 0, 0, 0.3291], ["Rh", "4j", 0.5, 0, 0.1629], ["In", "4h", 0, 0.2389, 0.5], ["In", "8l", 0, 0.2558, 0.1633]], "relaxed_in": "r²SCAN", "starting_structure": "a calculated one from the Alexandria database"}, "values": {"filled_shells": {"Rh 4d": {"electrons_per_atom": 8.5, "centre_eV": -2.46, "lower_mark_eV": -4.4, "upper_mark_eV": -1.2}, "In 5s": {"electrons_per_atom": 1.0, "centre_eV": -6.7, "lower_mark_eV": -9.0, "upper_mark_eV": -3.9}, "In 5p": {"electrons_per_atom": 2.0, "centre_eV": -3.93, "lower_mark_eV": -7.7, "upper_mark_eV": -1.1}}, "states_at_the_fermi_level_per_eV_per_atom": 0.39, "mean_states_per_eV_per_atom_in_ranges_from_the_fermi_level": {"−1.5 to 0 eV": 0.57, "−0.3 to 0 eV": 0.41, "0 to 0.3 eV": 0.4, "0 to 1.5 eV": 0.41}, "shares_at_the_fermi_level_percent": {"Rh 4d": 60, "In 5p": 31, "In 5s": 4, "the rest": 5}, "states_at_the_fermi_level_per_eV_per_atom_of_its_element": {"Rh 4d": 0.52, "In 5s": 0.025, "In 5p": 0.22}}, "ground_state": {"method": "r²SCAN", "program": "our DFT code", "energy_above_hull_meV_per_atom": 6, "magnetic_order": "none"}, "notes_on_the_results": {"notes": ["Within 1.5 eV of the Fermi level the density of states, per eV and atom and averaged over about 0.1 eV, is highest (1.89) at the lower end of that range. Within 1.5 eV of the Fermi level it is lowest (0.30) at −0.80 eV.", "The remaining notes are on the crystal's structure and ground state.", "The crystal lies 6 meV per atom above another structure of this formula, one from our own calculations in space group P-3m1."]}, "run_times": {"this_property": ["Our DFT code, r²SCAN single point with density of states (11 atoms, 8×8×8 k-mesh, 15×15×15 k-mesh for the density of states): 46 s on 16 vCPUs (AMD EPYC)."]}}